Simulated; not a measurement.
{"property": "binding of a point defect to a dislocation", "host": "SiC", "host_structure": "4H", "dislocation": "threading edge (a-type) dislocation", "burgers_vector": "1/3⟨11-20⟩, 3.08 Å long", "line": "[0001]", "glide_plane": "{1-100}", "form": "a bonding from a further search", "defect": "In in place of Si", "series": ["Substitutes for Si, and its vacancy, at the threading edge (a-type) dislocation in 4H-SiC, by defect", "In in place of Si at the dislocations of 4H-SiC, by dislocation"], "definition": "The defect's energy in the perfect crystal less that at its best place found at the core, each over the same cell without it, so that a positive value means attraction. The defect is defined by the atoms added and removed, and may take any shape. The main value has the Fermi level at the middle of each method's own gap, and on each side the charge that HSE06 makes stable there, among those found. The cores' own bands keep their filling.", "cell": "A periodic cell of 480 atoms, 10.1 Å long along the line, has two straight dislocations of opposite sign. Each lies 14 Å from the nearest other, and the cell was strained to cancel its mean stress, except along the line. One dislocation takes the defect.", "method": "Plane-wave PAW DFT in our DFT code, at 0 K, with no vibrations or spin–orbit coupling. Every run has a cutoff of 330 eV (the middle of its fade, and below the program's default for many elements) and Gaussian smearing of 0.01 eV. r²SCAN relaxed the structures, at its own lattice. The values in HSE06 and a dielectric-dependent r²SCAN hybrid (15.1% exact exchange, which is 1/ε∞ in r²SCAN) are single points on those. Each supercell's energy follows our DFT code's search for lower electronic states, magnetic ones included. The reference is a perfect supercell of 480 atoms with the same length along the line. Forces are under 0.02 eV/Å, at the k-point (¼, ¼, ¼). Charged cells have Kumagai and Oba's correction, with r²SCAN's static permittivity (a mean of 10.0), and the two cells are aligned by the potential at the atoms farthest from the cores. A charge counts only where our own test finds its carriers bound to the defect, and not spread through the cell or along a core. A carrier that only a hybrid's own relaxation would trap is missed.", "search": "At the core the learned potential PET-MAD made 74 relaxations, from unlike sites and from random leaps. At each charge of the main search another learned potential relaxed 54 starts. DFT relaxed 13 structures: the lowest of those and some sites picked for their strain or bonding, and at other charges its own lowest and some with a bond opened. The perfect crystal was searched likewise, with 12 in DFT.", "known_errors": "This kind of calculation missed its small check against measurements. In Si, r²SCAN binds neutral O 44% and neutral B 90% more strongly than measured, and neutral Au 53% more weakly, though measurements average over sites. A weaker check of sites, mostly against images of nitride alloys, passed with 9 of 10: in eight cases in GaN, AlN and diamond (four from one experiment) r²SCAN puts the solute on the observed side of the core, as its size alone would, and in GaN it picks the dislocation that gathers more Al, but not the one that gathers more Mg. Binding energies in other hosts, and the charge levels, are unchecked. In 15 repeats, a cell with 1.8 times the atoms changed r²SCAN's binding by 0.025 eV (3%) on average, and by up to 0.08 eV (20%) for a charged dopant in GaAs. In 5, a longer line changed it by 0.016 eV (1%) on average. In 29 random cases, two searches from different seeds, one twice as wide and neither with exchanges of atoms, gave main values within 0.05 eV in 25. For a vacancy and an interstitial in SiC they differed by 0.6 and 0.7 eV (19 and 66%). In 6 cases the energy at some charge differed by over 0.1 eV, so the other charges and the levels are less sure. On 67 bindings in 14 semiconductors, r²SCAN in VASP differed by 0.024 eV (2%) on average, and at most by 0.18 eV (43%), for Cu in InP. That leaves out five in which VASP ended in another spin state, and those in which it gave no value. In 58 tests of r²SCAN, PBEsol and RPBE on small cells, these settings gave forces within 0.5% of those at 600 eV with the default cores.", "doubts": ["Some of these results are doubtful; see the notes after them."], "charge": {"at_the_core": -1, "in_the_perfect_crystal": -1}, "binding_energy_eV": {"r²SCAN": 3.09, "HSE06": 3.1, "dielectric-dependent r²SCAN hybrid": 3.05}, "agreement": "All find attraction. They span 0.05 eV, or 2% of their mean size.", "by_charge": {"+3": {"r²SCAN at the core": "changes the other dislocation's bonds, probably by passing carriers to it", "r²SCAN in the perfect crystal": "leaves holes in a band"}, "+2": {"r²SCAN at the core": "not calculated", "r²SCAN in the perfect crystal": "leaves holes in a band"}, "+1": {"r²SCAN at the core": "4 C at 2.19–2.49 Å, 0.0 μB, but not stable while the clean core is neutral, so the core itself may hold these carriers", "r²SCAN in the perfect crystal": "4 C at 2.11–2.15 Å, 0.0 μB, and metastable, as freeing carriers to a band gains 0.06 eV"}, "0": {"r²SCAN at the core": "4 C at 2.17–2.49 Å, 1.0 μB", "r²SCAN in the perfect crystal": "4 C at 2.11–2.17 Å, 1.0 μB", "binding_eV": {"r²SCAN": 3.92, "HSE06": 4.09}}, "−1": {"r²SCAN at the core": "4 C at 2.18–2.45 Å, 0.0 μB", "r²SCAN in the perfect crystal": "4 C at 2.13 Å, 0.0 μB", "binding_eV": {"r²SCAN": 3.09, "HSE06": 3.1}}}, "charge_levels": {"about": "Transitions between the charges that count, in eV above the perfect crystal's valence edge, so with no shallow, hydrogen-like ones. HSE06 has only the charges that r²SCAN makes stable in or near its gap, at the core or in the crystal. The core's are given only within the window in which the clean core stays neutral, as judged by the clean array's bands and by opening or forming a bond to trap two carriers, with like trials of one. Here it's narrowed by a deeper trap, which separate runs found by relaxing a guest's charged form without the guest.", "r²SCAN": {"crystal's_gap": 2.61, "in_the_perfect_crystal": {"0/−1": 0.19}, "window": [0.69, 1.22], "at_the_core": {"0/−1": 1.02}, "binding_eV_with_the_Fermi_level_at_the_window's_ends": [3.43, 3.09]}, "HSE06": {"crystal's_gap": 3.14, "in_the_perfect_crystal": {"0/−1": 0.35}, "window": [0.97, 1.71], "at_the_core": {"0/−1": 1.35}, "binding_eV_with_the_Fermi_level_at_the_window's_ends": [3.47, 3.1]}}, "by_place": {"about": "r²SCAN's binding at each unlike place that it relaxed, with the charge −1 there and in the perfect crystal. The crystal has hexagonal and cubic sites, and the reference is the lower, so a place of the other sort includes their difference.", "columns": ["x from the core's middle (Å)", "y", "the clean site's volume (% over the crystal's)", "nearest atoms", "binding (eV)"], "rows": [[0.4, -0.7, 36.3, "4 C at 2.18–2.45 Å", 3.09], [-1.3, 0.0, 27.3, "5 C at 2.25–2.60 Å", 2.48], [-5.7, 8.9, 0.4, "4 C at 2.11–2.13 Å", -0.15, "between the dislocations"], [1.4, 0.9, 13.6, "3 C + 1 Si at 2.04–2.31 Å", -0.86], [-1.1, 2.8, -9.8, "4 C at 2.07–2.12 Å", -1.46]]}, "structures_in_r²SCAN": {"about": "Of the main states. Atoms are given in Å from the guest, with z along the line, and at the core y normal to {1-100}. The crystal's nearest neighbours are 1.89 Å apart. A Löwdin charge depends on its basis, and suits only a comparison of the two places.", "clean_core": {"period_ang": 10.08, "in_10.08_ang_of_line": {"rings_of_3_4_5_or_7_atoms": {"4": 1, "5": 2, "7": 2}, "atoms_without_their_four_usual_neighbours": {"C bonded to 1 C and 3 Si": 2, "C bonded to 3 Si": 3, "Si bonded to 3 C": 3, "Si bonded to 3 C and 1 Si": 2}}, "shortest_and_longest_bonds_ang": {"Si–C": [1.74, 2.07], "Si–Si": [2.21, 2.21], "C–C": [1.63, 1.63]}, "least_and_greatest_bond_angle_deg": [81, 135]}, "at_the_core": {"ang_from_the_core's_middle": 0.8, "side": "away from the extra half-plane (stretched)", "clean_site's_Voronoi_volume_percent_over_the_crystal's": 36.3, "clean_site's_neighbours": {"C": 3}, "electron's_potential_energy_at_the_clean_site_over_the_far_atoms'_eV": -0.25, "nearest_atoms": "4 C at 2.18–2.45 Å", "ang_off_its_site": 0.71, "host_atoms_that_moved_over_0.3_bonds": 1, "Lowdin_charge_e": 0.56, "moment_added_to_the_cell_muB": 0.0, "charge_correction_eV": 0.07, "atoms": ["In 0.00 0.00 0.00", "C 0.03 -0.11 2.18", "C 0.02 -2.16 -0.65", "C 2.21 0.75 -0.63", "C -2.24 0.76 -0.63", "Si -0.07 2.89 0.11", "Si 0.02 -2.02 -2.50", "Si 0.02 -1.96 2.59", "Si 2.07 0.68 -2.47", "Si -2.10 0.68 -2.47", "Si 2.03 0.67 2.54", "C -0.07 2.77 1.83", "Si -2.08 0.69 2.54", "Si -1.56 -2.98 0.02", "Si 1.62 -2.96 0.02"]}, "in_the_perfect_crystal": {"nearest_atoms": "4 C at 2.13 Å", "ang_off_its_site": 0.01, "host_atoms_that_moved_over_0.3_bonds": 0, "Lowdin_charge_e": 0.66, "moment_added_to_the_cell_muB": 0.0, "charge_correction_eV": 0.08, "atoms": ["In 0.00 0.00 0.00", "C 1.74 -1.00 -0.71", "C 0.00 2.00 -0.71", "C -1.74 -1.00 -0.71", "C 0.00 0.00 2.13", "Si 3.11 -0.02 -0.01", "Si 1.54 2.71 -0.01", "Si 1.57 -2.69 -0.01", "Si -1.54 2.71 -0.01", "Si -1.58 -2.69 -0.01", "Si -3.11 -0.02 -0.01", "Si 0.00 1.82 -2.53", "Si 1.57 -0.91 -2.53", "Si 1.54 -0.89 2.56", "Si -1.54 -0.89 2.56", "Si -1.57 -0.91 -2.53", "Si 0.00 1.78 2.56"]}}, "notes_on_the_results": {"doubts": ["In r²SCAN the clean cell would itself take up charge at that Fermi level, so the neutral line isn't the true reference there.", "The cell's two cores are bonded differently, and the defect's has more dangling bonds than the other, so a better rebuilt core would probably bind less."]}, "run_times": ["r²SCAN relaxation of the host alone in the dipole's cell, with a search for lower electronic states, in our DFT code (480 atoms): 604 s on 16 vCPUs (AMD EPYC).", "a search of a defect's sites and shapes, with the learned potential PET-MAD, 2 runs (480 atoms): 235 to 345 s each on 16 vCPUs (AMD EPYC).", "r²SCAN relaxation of the defect in the dipole's cell, with a search for lower electronic states, in our DFT code, 13 runs (480 atoms): 20 to 79 s each on one H100.", "relaxations with a learned potential, and not DFT, 9 runs (480 atoms): 3 to 25 s each on one shared H100.", "r²SCAN relaxation of the host after the guest has left, in the dipole's cell, with a search for lower electronic states, in our DFT code, 3 runs (480 atoms): 23 to 32 s each on one H100.", "HSE06 single point of the defect in the dipole's cell, with a search for lower electronic states, in our DFT code, 3 runs (480 atoms): 23 to 35 s each on one H100.", "HSE06 single point of the host alone in the dipole's cell, with a search for lower electronic states, in our DFT code (480 atoms): 24 s on one H200.", "r²SCAN relaxation of carriers that the clean core traps, in the dipole's cell, with a search for lower electronic states, in our DFT code, 13 runs (480 atoms): 650 to 3,974 s each on 16 vCPUs (AMD EPYC, Intel Xeon).", "HSE06 single point of carriers that the clean core traps, in the dipole's cell, with a search for lower electronic states, in our DFT code, 2 runs (480 atoms): 26 to 27 s each on one H200.", "HSE06 single point of carriers that the clean core traps, in the dipole's cell, with a search for lower electronic states, in our DFT code, 4 runs (480 atoms): 965 to 1,802 s each on 16 vCPUs (AMD EPYC, AMD EPYC 9755, Intel Xeon).", "r²SCAN relaxation of the host after the guest has left, in the dipole's cell, with a search for lower electronic states, in our DFT code (480 atoms): 831 s on 16 vCPUs (Intel Xeon).", "dielectric-dependent r²SCAN hybrid single point of the defect in the dipole's cell, with a search for lower electronic states, in our DFT code (480 atoms): 32 s on one H100.", "dielectric-dependent r²SCAN hybrid single point of the host alone in the dipole's cell, with a search for lower electronic states, in our DFT code (480 atoms): 31 s on one H200.", "r²SCAN relaxation of the host alone in the perfect supercell, with a search for lower electronic states, in our DFT code (480 atoms): 204 s on 16 vCPUs (AMD EPYC).", "r²SCAN relaxation of the defect in the perfect supercell, with a search for lower electronic states, in our DFT code, 12 runs (480 atoms): 15 to 51 s each on one H100.", "HSE06 single point of the defect in the perfect supercell, with a search for lower electronic states, in our DFT code, 3 runs (480 atoms): 25 to 71 s each on one H100.", "HSE06 single point of the host alone in the perfect supercell, with a search for lower electronic states, in our DFT code (480 atoms): 27 s on one H100.", "dielectric-dependent r²SCAN hybrid single point of the defect in the perfect supercell, with a search for lower electronic states, in our DFT code (480 atoms): 31 s on one H100.", "dielectric-dependent r²SCAN hybrid single point of the host alone in the perfect supercell, with a search for lower electronic states, in our DFT code (480 atoms): 33 s on one H100."]}